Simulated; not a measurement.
{"formula": "Ru3Sn7", "space_group": "Im-3m", "property": "relaxed structure and ground state", "method": {"name": "PBE0", "program": "dft", "in_general": "The crystal is relaxed with density functional theory in a plane-wave PAW code, using PBE0, a hybrid functional with a quarter of exact exchange, with spin. DFT starts from a learned potential's guess (PET-MAD or PET-OMat) where that lies near the starting structure, and from the starting structure too where the guess goes far. A few collinear magnetic orders are tried wherever a moment survives, and the relaxation keeps the starting symmetry unless such an order lowers it. All this is at 0 K, for perfectly ordered crystals, without zero-point energy, spin–orbit coupling, a Hubbard U or long-range dispersion forces. Here r²SCAN relaxes each crystal first and searches its magnetic orders. PBE0 then relaxes it again on a coarser k-mesh, and its energy is corrected to the usual mesh by the change that r²SCAN shows between the two. In HSE06, where we tested it, that leaves an error of about 2 meV per atom in an insulator, and up to 20 in a metal. Where both functionals give a crystal no moments and a gap of over 0.15 eV, and r²SCAN shows that the coarser mesh displaces its structure, that is corrected in the same way."}, "values": {"volume_Å3_per_atom": 20.37, "density_g_per_cm3": 9.25, "formation_energy_eV_per_atom": -0.287, "band_gap_eV": 0.0, "magnetic_order": "none"}, "structure": {"cell": {"a": 9.34}, "sites": [["Ru", "12e", 0.3453, 0, 0], ["Sn", "12d", 0.25, 0, 0.5], ["Sn", "16f", 0.1606, 0.1606, 0.1606]], "relaxed_in": "PBE0", "starting_structure": "a measured one from the Crystallography Open Database", "before_relaxation": {"space_group": "Im-3m", "cell": {"a": 9.353}, "sites": [["Ru", "12e", 0.3451, 0, 0], ["Sn", "12d", 0.25, 0, 0.5], ["Sn", "16f", 0.1611, 0.1611, 0.1611]]}}, "measured": ["Measured at an unlisted temperature: a = 9.353 Å (Eriksson and Lanner, Acta Crystallographica E, 2001; COD 2200583). The relaxed volume is 0.4% smaller. In the measured cell, the relaxed fractional coordinates put every atom within 0.01 Å of its measured place."], "notes_on_the_results": {"notes": ["Relaxed Ru₃Sn₇: space group Im-3m, 20 atoms in the primitive cell, 20.37 Å³ per atom, 9.25 g/cm³", "Neighbours: Ru has 8 Sn (4 at 2.73 and 4 at 2.75 Å) and 1 Ru at 2.89 Å. Sn1 has 4 Ru at 2.75 Å and 4 Sn at 3.30 Å. Sn2 has 3 Ru at 2.73 Å and 4 Sn (1 at 2.89 and 3 at 3.00 Å).", "Formation energy: −0.287 eV per atom, from hcp Ru (space group P6_3/mmc) and grey Sn (space group Fd-3m).", "Magnetism: no moments. No lower state with moments came from a search in r²SCAN, or from a start with high spins in PBE0.", "r²SCAN had relaxed the crystal to 20.74 Å³ per atom.", "Band gap (PBE0): none, as the valence and conduction bands overlap, by at least 0.52 eV."]}, "run_times": {"this_calculation": ["r²SCAN single point, 7 runs (20 atoms): from 10 s (3×3×3 k-mesh) to 23 s (6×6×6 k-mesh) on 4 vCPUs, summing to 1.8 min.", "r²SCAN relaxation, 2 runs (20 atoms, 4 steps): 8 s (4×4×4 k-mesh) and 9 s (5×5×5 k-mesh) on 16 vCPUs (AMD EPYC).", "PBE0 single point, 2 runs (20 atoms): 47 s (32 k-points) and 78 s (3×3×3 k-mesh) on 16 vCPUs.", "PBE0 single point (20 atoms, 3×3×3 k-mesh, spin-polarised): 42 s on 32 vCPUs (AMD EPYC).", "PBE0 single point (20 atoms, 3×3×3 k-mesh, spin-polarised): 61 s on 32 vCPUs (AMD EPYC).", "PBE0 relaxation (20 atoms, 3×3×3 k-mesh, 5 steps): 3.7 min on 16 vCPUs (Intel Xeon).", "r²SCAN single point with band energies (20 atoms, 5×5×5 k-mesh, bands at 29 k-points): 14 s on 16 vCPUs (AMD EPYC).", "PBE0 single point with band energies (20 atoms, 32 k-points, bands at 6 k-points): 83 s on 16 vCPUs (AMD EPYC).", "Together these used 3.1 vCPU-hours."]}}